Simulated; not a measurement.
{"formula": "VCrP", "space_group": "P-62m", "property": "magnetic ground state among collinear orders", "method": {"name": "r²SCAN", "program": "dft", "known_error": "On metals of V to Ni other than oxides and halides in our tests, it told rightly whether a magnet has a net moment or is an antiferromagnet in 82 of 96, made strong magnets' net moments 14% too large on average, and gave moments to 13 of 22 that have no magnetic order. Its competing phases and elements may have used any of our builds. Put on one zero, their energies agreed within 0.13 meV per atom in nine of ten, but about one magnetic run in fifty ended in another state."}, "notes": ["The moments are spins alone, and a site's is that within a sphere whose radius is about 0.4 of its atom's shortest bond.", "r²SCAN puts the magnetic metals Cr, Fe and Co too low in energy beside many of their compounds, so one that has been made can seem unstable, most of all where that element is among its competing phases.", "Plain r²SCAN's moments in the antiferromagnetic metals that we tested were about right where the measured ones are large, but 1 to 2 μB too high where those are about 2 μB or less. Plain r²SCAN also gives moments, small or large, to many metals that have no magnetic order."], "caution": "Some of these results are doubtful; see the notes after them.", "values": {"magnetic_order": "antiferromagnetic", "kind_of_order_is_decided_in_this_method": false, "net_moment_μB_per_formula_unit": 0.0, "site_moments_μB": {"V": [0.39, -0.39, 0.32, -0.32], "Cr": [0.37, -0.37, 0.05, -0.05]}, "list_of_orders": [{"order": "the ground state's order (spins opposed in all of the Cr–V pairs at 2.65 Å)", "energy_meV_per_magnetic_atom": -0.9}, {"order": "parallel spins (0.1 μB on Cr)", "energy_meV_per_magnetic_atom": -0.8}, {"order": "no moments", "energy_meV_per_magnetic_atom": 0}]}, "structure": {"cell": {"a": 6.25, "c": 3.142}, "sites": [["V", "3f", 0.4017, 0, 0], ["Cr", "3g", 0.7429, 0, 0.5], ["P", "1a", 0, 0, 0], ["P", "2d", "1/3", "2/3", 0.5]], "relaxed_in": "r²SCAN", "starting_structure": "a calculated one from the Open Quantum Materials Database"}, "ground_state": {"method": "r²SCAN", "program": "dft", "energy_above_hull_meV_per_atom": 17}, "notes_on_the_results": {"notes": ["By their coarse meshes of k-points, the list's energies can be several meV off.", "The magnetic order is undecided, since the lowest states are too close to rank with confidence. The values are for one of them. Spins are opposed in all of the Cr–V pairs at 2.65 Å and in all at 2.71 Å. DFT often gives a metal weak moments that the real one lacks, so this one's may not be real.", "This is the lowest state found from 15 collinear starts. The list's distances and energies, per magnetic atom, are from rougher runs with fewer k-points, on the structure relaxed from parallel spins. With the full k-points, and relaxed only where that promised a gain, this state lies 1.1 meV per magnetic atom below parallel spins. The atoms that count as magnetic here are all of the V and 1/3 of the Cr.", "In its magnetic order, a distortion shifts atoms by up to 0.03 Å, which is averaged out in the structure that is given."]}}